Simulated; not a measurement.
{"formula": "CH5FO4PSc", "space_group": "P2_12_12_1", "property": "effective masses", "method": {"name": "r²SCAN+rVV10 without spin–orbit coupling or phonons, as the bare bands' conductivity masses, averaged over each edge's carriers at 300 K", "program": "The DFT code and BoltzTraP2 26.3.1"}, "notes": ["A carrier's mass is the harmonic mean over directions.", "The distance to the next band is the least at one k-point, among the states within 0.1 eV of the edge.", "Values are capped at 50 mₑ. A heavier mass is only rough, and the interpolation's noise can make it far too light.", "The remaining notes are on the crystal's structure and ground state.", "The gap in r²SCAN+rVV10 is typically 20 to 30% too narrow, by our tests."], "caution": "Some of these results are doubtful; see the notes after them.", "structure": {"cell": {"a": 7.41, "b": 8.061, "c": 8.557}, "sites": [["Sc", "4a", 0.1358, 0.2427, 0.482], ["H", "4a", 0.0311, 0.0176, 0.2425], ["H", "4a", 0.0548, 0.1864, 0.9329], ["H", "4a", 0.1823, 0.3161, 0.0606], ["H", "4a", 0.2131, 0.7789, 0.3965], ["H", "4a", 0.2413, 0.0343, 0.2175], ["C", "4a", 0.1628, 0.2782, 0.9393], ["P", "4a", 0.1098, 0.4554, 0.8235], ["O", "4a", 0.0631, 0.0356, 0.611], ["O", "4a", 0.0733, 0.4036, 0.6549], ["O", "4a", 0.1383, 0.0752, 0.2789], ["O", "4a", 0.2293, 0.4243, 0.3329], ["F", "4a", 0.121, 0.7819, 0.0873]], "relaxed_in": "r²SCAN+rVV10", "starting_structure": "a measured one from the Crystallography Open Database"}, "values": {"electron_mass_mₑ": 7.1, "electron_masses_by_direction_mₑ": {"along a": 2.5, "along c": "over 50", "along b": "over 50"}, "electron_density_of_states_mass_mₑ": 13, "effective_density_of_conduction_states_at_300_K_per_cm3": 1.2e+21, "conduction_bottom_at": "Γ", "distance_to_the_next_conduction_band_eV": 0.0, "hole_mass_mₑ": 5.4, "hole_masses_by_direction_mₑ": {"along c": 3.5, "along a": 7.2, "along b": 7.3}, "hole_density_of_states_mass_mₑ": 5.6, "effective_density_of_valence_states_at_300_K_per_cm3": 3.3e+20, "valence_top_at": "Γ", "distance_to_the_next_valence_band_eV": 0.0}, "ground_state": {"method": "r²SCAN+rVV10", "program": "dft", "energy_above_hull_meV_per_atom": 32, "magnetic_order": "none"}, "notes_on_the_results": {"notes": ["Electrons, whose edge lies at Γ: 2.48 mₑ along a, 100 along c and 120 along b, with a harmonic mean of 7.13. Their density-of-states mass, with all bands and valleys, is 13.2 mₑ. At the edge's own wavevector, the next band lies 0.03 eV higher. Among the states within 0.1 eV of the edge, that vertical distance falls to zero."], "on_the_method": {"known_error": "We have no test on bands as narrow as its electrons' and holes', whose masses depend strongly on the functional, and whose real carriers often hop as small polarons."}}, "run_times": {"this_property": ["r²SCAN+rVV10 single point with band energies, 5 runs (52 atoms, 3×3×3 k-mesh): from 31 s (bands at 30 k-points) to 2.1 min (bands at 320 k-points) on 16 vCPUs (AMD EPYC), summing to 7.4 min.", "BoltzTraP2, band interpolation and Boltzmann transport (52 atoms, 20 bands, 303 irreducible k-points): 5 s on 4 vCPUs (AMD EPYC).", "Together these used 2.0 vCPU-hours."]}}